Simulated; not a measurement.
{"material": "amorphous SiO₂/largely crystalline HfO₂ with an oxide layer of 75% Gd and 25% Ba", "family": "dipole layers between amorphous silica and largely crystalline hafnia", "design": {"dopant": "Ba", "codopant": "Gd", "share": 75}, "added_cations_1e14_per_cm2": {"Ba": 1.81, "Gd": 5.44}, "method": "Learned potentials made this structure. NEP89 quenched the two films, and PET-MAD relaxed them, and then, with every mass set to 25 u, melted the middle of the stack at 5000 K, held it at 3200 K for 4.5 ps, cooled it to 1400 K in 9 ps and then to 100 K, and relaxed it. r²SCAN in VASP at 420 eV (PAW, Γ point, dipole correction) then relaxed it for up to 12 steps, towards 0.12 eV/Å. Atoms tagged 0 stayed where the potentials put them, and those tagged 2 moved as one body. A threshold shift is the vacuum step of a blank, which is the same stack with a layer of HfO₂, less this stack's. The learned potential is poor for open 4f shells, so it melted Y in place of Gd, and only the DFT relaxation tells the two apart. There Gd is trivalent, with its 4f electrons held in the core, so their levels are left out of the gap. Our DFT code has no PAW file of Eu, Gd or Yb with 4f in the core, so VASP calculated these cells. The undoped ones are our DFT code's.", "check_against_measurements": "This method missed its check: for six elements, differences between mean shifts were 0.32 V off, where 0.25 was allowed and predicting no change gives 0.44. That supports a large change's direction, and not its size. The other quantities are unchecked. No measured shift was compared for Ba. Measured with Gd alone, in other stacks: about −0.35 V from a cap of unknown dose, though +0.11 V without the gate's silicon overlayer (Caraveo-Frescas et al., Applied Physics Letters, 2012).", "limits": "There is no silicon channel, gate metal or fixed charge, and the layer was put at the interface by hand. The potentials have no explicit long-range electrostatics. PET-MAD's energies favour large dipoles more than r²SCAN's do, so it probably exaggerates differences between layers. The slab's free faces can set its gap. The melt's height is fixed by an assumed volume for each oxide, which the added thickness mostly repeats.", "note": "This is one small glass. Its step scatters from glass to glass by 0.6 to 1.2 V, depending on the layer, so only the mean of many is a prediction. A state's shares are of its weight inside VASP's PAW spheres, and another division would give other shares.", "zero_of_the_shifts": "The blank only adds HfO₂ to HfO₂, which should shift nothing, yet its vacuum step lies 0.26 ± 0.05 V from that of the stack with no layer, for an unknown cause. So the zero of these shifts is unsure by about that much, and those from the blank were mostly more negative than the measured ones.", "threshold_shift_of_all_cells_V": {"mean": -0.857, "standard_error": 0.074, "cells": 128, "mean_from_the_stack_with_no_layer": -0.592}, "r2SCAN": {"vacuum_step_hafnia_less_silica_eV": -0.892, "slab_gap_eV": 3.989, "highest_filled_state_shares": {"Si": 0.0, "O": 0.94, "Hf": 0.06, "Ba": 0.0, "Gd": 0.0}, "lowest_empty_state_shares": {"Si": 0.01, "O": 0.25, "Hf": 0.21, "Ba": 0.03, "Gd": 0.5}, "threshold_shift_V": -0.616, "largest_force_left_eV_per_angstrom": 0.168, "dopants": {"Ba": {"effective_coordination_number": 5.94, "oxygen_bond_angstrom": 2.679, "share_of_its_oxygens_on_Si": 0.36, "share_of_its_oxygens_on_Hf": 0.73}, "Gd": {"effective_coordination_number": 4.72, "oxygen_bond_angstrom": 2.259, "share_of_its_oxygens_on_Si": 0.59, "share_of_its_oxygens_on_Hf": 0.5}}, "Si_O_Si_bridges": 42, "oxygens_on_one_Si": 13, "O_O_bonds": 0}, "structure_from_the_learned_potentials": {"cell_angstrom": [10.5, 10.5, 30.0], "elements": "Si O O O O O O Si O Si O O Si O Si Si O O O O O O O Si O Si Si Si O Si O O Si O Si O O O Si Si O O O O O O Si Si O O O O O O Si Si O O O O O Si Si O O O O Si O Si O Si O Hf Hf O Hf Hf Hf O O Hf Hf O O Hf Hf O Hf O O O O O O O Hf O Hf Hf O O O Hf O O O O O O Hf O O Hf O O O Hf O O O Hf O O O Hf O Hf O O O O O O O Hf Hf O Hf Hf O O O O Ba O O O Gd O Gd O Gd O O Gd O O O Gd Gd O Ba", "tags": "0001010101010001011001101010100111000001011010011110001100101100101111101222212122212212112121222111122122112211111112222221122111212121122121111111111111111111111", "positions_angstrom": [[4.192, 7.309, 6.538], [10.113, 2.678, 7.214], [5.676, 0.878, 5.416], [4.19, 4.477, 12.192], [7.445, 2.252, 6.922], [0.539, 7.779, 13.142], [2.158, 2.069, 6.693], [4.683, 8.877, 12.091], [2.629, 6.923, 6.311], [2.422, 2.896, 14.734], [1.363, 6.406, 8.639], [2.382, 5.995, 11.122], [7.486, 5.762, 8.872], [6.693, 7.176, 8.759], [5.198, 10.013, 6.235], [7.927, 0.38, 10.001], [8.448, 8.192, 6.672], [7.77, 5.234, 10.368], [4.657, 6.971, 12.406], [10.499, 6.681, 6.271], [5.989, 3.708, 5.548], [3.976, 2.39, 10.624], [1.271, 8.26, 10.646], [3.377, 1.341, 7.488], [0.728, 10.178, 12.468], [1.363, 6.176, 7.011], [0.841, 1.348, 12.557], [5.959, 2.256, 6.298], [4.594, 0.064, 11.868], [1.162, 3.162, 7.374], [6.44, 9.789, 7.256], [8.928, 4.992, 12.662], [1.212, 6.684, 10.207], [8.397, 0.014, 11.488], [8.837, 1.728, 7.519], [5.156, 6.067, 6.179], [8.263, 9.516, 9.075], [6.666, 4.734, 7.918], [5.213, 7.354, 9.376], [8.832, 4.174, 16.675], [4.788, 8.552, 5.632], [5.877, 2.356, 12.337], [4.763, 5.924, 10.028], [4.737, 2.256, 7.398], [6.357, 0.957, 10.104], [1.644, 3.34, 8.93], [6.424, 5.077, 6.324], [5.178, 1.362, 11.144], [9.121, 4.069, 15.07], [4.045, 2.939, 14.263], [1.693, 4.279, 14.382], [8.926, 6.031, 8.189], [8.643, 1.626, 9.126], [3.774, 10.405, 6.904], [5.047, 3.54, 13.156], [8.853, 5.962, 11.359], [4.245, 7.67, 8.136], [7.83, 5.786, 5.824], [5.078, 8.508, 10.506], [1.404, 4.589, 6.688], [7.27, 0.392, 15.265], [1.502, 8.716, 12.207], [8.938, 6.659, 6.678], [8.978, 0.225, 6.906], [9.901, 1.911, 12.917], [2.813, 1.052, 8.986], [10.324, 6.044, 10.725], [2.451, 2.268, 9.967], [1.429, 1.938, 11.168], [3.965, 5.871, 11.44], [3.054, 8.813, 12.585], [8.029, 9.513, 7.464], [5.615, 7.124, 15.366], [9.459, 1.584, 24.157], [4.211, 9.417, 23.056], [0.712, 7.978, 24.581], [5.96, 1.582, 24.158], [0.675, 2.176, 18.4], [9.459, 6.833, 24.156], [4.09, 9.726, 20.932], [2.461, 8.301, 22.764], [7.709, 9.42, 23.059], [2.46, 6.83, 24.153], [5.571, 2.314, 18.954], [0.707, 5.538, 24.523], [0.71, 4.167, 23.055], [9.926, 7.498, 20.481], [7.705, 5.54, 24.53], [2.293, 0.184, 20.37], [8.082, 5.653, 16.898], [7.711, 2.732, 24.583], [4.468, 9.968, 15.87], [5.96, 3.053, 22.768], [8.708, 10.443, 18.642], [7.711, 7.982, 24.584], [4.209, 7.979, 24.582], [7.709, 4.17, 23.058], [1.856, 1.632, 13.802], [6.055, 9.135, 15.317], [5.457, 0.734, 20.45], [7.943, 9.552, 20.933], [2.46, 3.05, 22.762], [4.208, 2.729, 24.582], [7.322, 8.724, 19.148], [7.705, 0.291, 24.532], [9.448, 0.331, 22.572], [4.428, 4.624, 20.902], [0.34, 6.576, 16.189], [0.712, 2.729, 24.581], [2.456, 0.326, 22.571], [9.077, 7.515, 16.542], [5.956, 10.155, 18.929], [1.913, 0.459, 18.42], [4.006, 3.66, 19.307], [3.64, 1.744, 20.327], [8.381, 7.475, 14.555], [1.987, 3.563, 18.994], [0.711, 9.417, 23.055], [9.459, 8.305, 22.768], [5.955, 0.33, 22.572], [0.707, 0.288, 24.525], [4.21, 4.168, 23.055], [2.457, 5.576, 22.57], [7.379, 1.62, 20.678], [10.323, 1.411, 16.685], [5.96, 6.83, 24.157], [5.954, 5.579, 22.57], [6.279, 5.87, 20.543], [0.551, 9.25, 20.858], [0.696, 6.265, 19.798], [4.21, 0.288, 24.527], [7.6, 4.351, 20.913], [5.961, 8.304, 22.768], [6.151, 4.71, 18.86], [9.448, 5.58, 22.571], [7.452, 3.123, 19.32], [9.206, 0.709, 20.494], [9.46, 3.055, 22.768], [2.46, 1.581, 24.155], [8.75, 0.298, 16.69], [4.21, 5.537, 24.526], [9.347, 2.439, 19.288], [7.909, 7.046, 20.545], [0.667, 1.404, 20.454], [5.194, 1.804, 16.469], [10.264, 4.079, 17.467], [9.782, 9.351, 15.848], [9.301, 7.896, 18.578], [6.628, 6.542, 13.541], [3.716, 5.157, 17.832], [8.207, 3.038, 13.388], [5.792, 7.321, 19.114], [0.118, 5.679, 14.197], [8.214, 7.357, 11.854], [6.281, 4.309, 13.87], [5.628, 6.16, 17.326], [7.303, 8.662, 16.971], [7.778, 3.003, 17.159], [5.942, 8.868, 13.24], [9.025, 9.066, 12.993], [1.419, 5.452, 17.973], [2.506, 2.382, 16.244], [1.838, 10.207, 15.956]]}, "structure_after_r2SCAN": {"cell_angstrom": [10.5, 10.5, 30.0], "elements": "Si O O O O O O Si O Si O O Si O Si Si O O O O O O O Si O Si Si Si O Si O O Si O Si O O O Si Si O O O O O O Si Si O O O O O O Si Si O O O O O Si Si O O O O Si O Si O Si O Hf Hf O Hf Hf Hf O O Hf Hf O O Hf Hf O Hf O O O O O O O Hf O Hf Hf O O O Hf O O O O O O Hf O O Hf O O O Hf O O O Hf O O O Hf O Hf O O O O O O O Hf Hf O Hf Hf O O O O Ba O O O Gd O Gd O Gd O O Gd O O O Gd Gd O Ba", "tags": "0001010101010001011001101010100111000001011010011110001100101100101111101222212122212212112121222111122122112211111112222221122111212121122121111111111111111111111", "positions_angstrom": [[4.192, 7.309, 6.538], [10.113, 2.678, 7.214], [5.676, 0.878, 5.416], [4.168, 4.491, 12.175], [7.445, 2.252, 6.922], [0.561, 7.826, 13.14], [2.158, 2.069, 6.693], [4.663, 8.982, 11.993], [2.629, 6.923, 6.311], [2.499, 2.959, 14.698], [1.363, 6.406, 8.639], [2.393, 6.033, 11.116], [7.486, 5.762, 8.872], [6.693, 7.176, 8.759], [5.198, 10.013, 6.235], [7.898, 0.403, 9.969], [8.448, 8.192, 6.672], [7.771, 5.245, 10.371], [4.671, 7.004, 12.376], [10.499, 6.681, 6.271], [5.989, 3.708, 5.548], [4.004, 2.48, 10.531], [1.249, 8.279, 10.632], [3.377, 1.341, 7.488], [0.786, 10.223, 12.43], [1.363, 6.176, 7.011], [0.9, 1.382, 12.57], [5.959, 2.256, 6.298], [4.51, 0.151, 11.751], [1.162, 3.162, 7.374], [6.44, 9.789, 7.256], [8.99, 4.937, 12.665], [1.21, 6.696, 10.206], [8.36, 0.131, 11.47], [8.837, 1.728, 7.519], [5.156, 6.067, 6.179], [8.263, 9.516, 9.075], [6.666, 4.734, 7.918], [5.213, 7.354, 9.376], [8.567, 4.543, 16.632], [4.788, 8.552, 5.632], [5.878, 2.393, 12.269], [4.773, 5.928, 10.023], [4.737, 2.256, 7.398], [6.329, 0.97, 10.023], [1.644, 3.34, 8.93], [6.424, 5.077, 6.324], [5.174, 1.432, 11.065], [9.006, 4.278, 15.085], [4.105, 2.986, 14.238], [1.729, 4.316, 14.334], [8.926, 6.031, 8.189], [8.643, 1.626, 9.126], [3.774, 10.405, 6.904], [5.082, 3.58, 13.107], [8.882, 5.91, 11.38], [4.245, 7.67, 8.136], [7.83, 5.786, 5.824], [5.059, 8.554, 10.443], [1.404, 4.589, 6.688], [7.365, 0.806, 15.004], [1.52, 8.744, 12.187], [8.938, 6.659, 6.678], [8.978, 0.225, 6.906], [9.962, 1.902, 12.987], [2.813, 1.052, 8.986], [10.335, 6.027, 10.708], [2.467, 2.293, 9.954], [1.481, 1.981, 11.186], [3.972, 5.89, 11.436], [3.074, 8.843, 12.533], [8.029, 9.513, 7.464], [5.518, 7.448, 15.23], [9.035, 2.13, 24.042], [3.787, 9.963, 22.941], [0.288, 8.524, 24.465], [5.536, 2.128, 24.042], [0.312, 2.585, 18.367], [9.035, 7.379, 24.041], [3.722, 10.213, 20.829], [2.037, 8.846, 22.648], [7.284, 9.966, 22.944], [2.036, 7.376, 24.038], [5.245, 2.777, 18.909], [0.282, 6.083, 24.407], [0.286, 4.712, 22.939], [9.494, 7.936, 20.508], [7.281, 6.086, 24.414], [1.94, 0.658, 20.313], [7.856, 6.041, 16.726], [7.287, 3.278, 24.468], [4.484, 10.179, 15.602], [5.536, 3.598, 22.652], [8.454, 10.853, 18.542], [7.287, 8.527, 24.468], [3.785, 8.524, 24.467], [7.284, 4.716, 22.942], [1.929, 1.668, 13.804], [6.093, 9.377, 15.069], [5.126, 1.19, 20.339], [7.508, 10.055, 20.814], [2.036, 3.596, 22.647], [3.784, 3.275, 24.466], [7.008, 9.188, 19.016], [7.281, 0.836, 24.416], [9.024, 0.877, 22.457], [4.029, 5.105, 20.78], [0.113, 6.825, 16.145], [0.288, 3.274, 24.466], [2.031, 0.872, 22.456], [8.905, 7.836, 16.498], [5.637, 10.62, 18.794], [1.573, 0.854, 18.387], [3.659, 4.084, 19.205], [3.303, 2.198, 20.234], [8.092, 7.993, 14.572], [1.66, 3.937, 18.893], [0.286, 9.962, 22.94], [9.034, 8.85, 22.653], [5.531, 0.875, 22.456], [0.282, 0.833, 24.409], [3.786, 4.713, 22.939], [2.032, 6.122, 22.455], [7.02, 2.09, 20.59], [10.11, 1.795, 16.616], [5.536, 7.376, 24.041], [5.53, 6.125, 22.455], [5.866, 6.358, 20.421], [0.114, 9.737, 20.785], [0.276, 6.65, 19.992], [3.786, 0.833, 24.412], [7.2, 4.88, 20.822], [5.537, 8.849, 22.653], [5.782, 5.164, 18.765], [9.023, 6.126, 22.456], [7.108, 3.603, 19.267], [8.842, 1.158, 20.391], [9.035, 3.6, 22.653], [2.036, 2.127, 24.039], [8.673, 0.524, 16.558], [3.785, 6.082, 24.411], [8.98, 2.88, 19.239], [7.478, 7.557, 20.453], [0.304, 1.858, 20.366], [5.181, 1.923, 16.52], [9.958, 4.462, 17.499], [9.802, 9.6, 15.849], [9.012, 8.23, 18.524], [6.612, 6.639, 13.506], [3.29, 5.64, 17.812], [8.177, 2.909, 13.554], [5.466, 7.798, 18.936], [0.148, 5.714, 14.186], [8.288, 7.326, 11.902], [6.297, 4.371, 13.814], [5.189, 6.559, 17.2], [7.212, 9.184, 16.85], [7.442, 3.472, 17.142], [5.957, 9.011, 13.048], [9.054, 9.176, 12.919], [1.036, 5.927, 18.114], [2.584, 2.498, 16.223], [1.832, 10.467, 16.025]]}, "run_times": ["melt and quench of 2 cells with the learned potential PET-MAD, 64 runs (163 atoms): 2,073 to 5,103 s each on 4 vCPUs (AMD EPYC, Intel Xeon).", "r²SCAN relaxation in VASP, 128 runs (163 atoms): 1,079 to 4,768 s each on 16 vCPUs (AMD EPYC, Intel Xeon).", "HSE06 single point in VASP, 4 runs (163 atoms): 1,829 to 2,457 s each on 16 vCPUs (AMD EPYC, Intel Xeon)."]}